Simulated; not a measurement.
{"material": "amorphous B₀.₆Si₀.₄O₁.₄₆N₀.₁₆ on 4H-SiC", "family": "amorphous insulators on GaN and silicon carbide", "design": {"channel": "4H-SiC", "host": "B", "guest": "Si", "share": 0.4, "nitrogen": 0.1}, "what": "one cell of amorphous B₀.₆Si₀.₄O₁.₄₆N₀.₁₆", "formula": "B30N8O73Si20", "method": "Quenched from the melt with the learned potential PET-MAD, which also gave the vibrations, and relaxed with its cell in r²SCAN (our DFT code). The gap with vibrations is from one snapshot, so its difference from the gap at rest is noisy. A gap is at Γ. It passes over one filled level for every 20 anions, and up to as many empty ones that are spread over fewer than ten atoms. The optical permittivity is from r²SCAN in VASP.", "check_against_measurements": {"summary": "Barriers for holes were compared with 18 photoemission values from three groups, mostly of simple oxides on GaN. A change of insulator within one group's values was 0.63 eV off, against 1.03 eV for predicting no change, but among the metal oxides alone it was hardly better than predicting no change. Barriers for electrons failed the same check (1.6 eV off, no better than no change), and oxynitrides, the interface's own dipole and the other properties are unchecked.", "properties": {"barrier for holes": {"bar": "missed, with an error in a change of 0.63 eV, where 0.5 was allowed and predicting no change gives 1.03", "least_change_taken_as_resolved": "0.65 eV"}}, "failed": {"barrier for electrons": "an error in a change of 1.63 eV, against a bar of 0.50 and 1.60 for predicting no change"}}, "known_limit": "Against 12 measured cases on GaN and SiC, ten of this method's conduction edges were within about 0.8 eV, as often high as low. MgO's was about 3 eV too low, and that of an oxide of Al and Ti 1.5 eV too high. So a change in the barrier for electrons between insulators was no better than predicting none.", "caveats": ["By our own rule, a cell is partly crystallised if its cations' strongest Bragg peak is over half a perfect crystal's. Glassy ones have 0.15 to 0.4 of it, and some lie between.", "The hybrid's gaps of these glasses can miss those of real films by about 2 eV either way. Silica's is 9.9 eV against a measured 8.9 (Afanas'ev and Stesmans, 2000), and MgO's barriers on GaN are 2.3 eV for holes and 0.1 for electrons, against a measured 1.2 and 2.8 (Supardan and colleagues, 2019)."], "quench_ps": 14.4, "partly_crystallised": false, "density_g_cm3": 1.931, "optical_permittivity_zz": 2.13, "gap_ev": {"r2scan": 5.858, "hse06": 6.822, "dielectric_dependent_pbe0": 9.63, "dielectric_dependent_pbe0_with_vibrations": 9.342}, "cations": {"B": {"anions_around": 2.967, "median_bond_angstrom": 1.368}, "Si": {"anions_around": 4.0, "median_bond_angstrom": 1.62}}, "largest_force_left_ev_angstrom": 0.043, "structure_from_learned_potential": {"lattice_angstrom": [[12.175, 0.0, 0.0], [0.0, 12.175, 0.0], [0.0, 0.0, 12.175]], "sites_fractional": [["Si", 0.6912, 0.0923, 0.0411], ["O", 0.0751, 0.55, 0.3589], ["Si", 0.7329, 0.674, 0.4713], ["Si", 0.1652, 0.862, 0.1589], ["O", 0.0725, 0.4006, 0.5293], ["O", 0.688, 0.7705, 0.5515], ["B", 0.2078, 0.2856, 0.2692], ["O", 0.1993, 0.361, 0.3527], ["N", 0.9855, 0.383, 0.3083], ["O", 0.2798, 0.9249, 0.1333], ["Si", 0.0315, 0.3404, 0.8522], ["Si", 0.3801, 0.9695, 0.2112], ["B", 0.4131, 0.1776, 0.5651], ["N", 0.4181, 0.8789, 0.8841], ["O", 0.0435, 0.639, 0.9534], ["O", 0.5984, 0.9956, 0.0613], ["Si", 0.7035, 0.5738, 0.7848], ["B", 0.8689, 0.1874, 0.7696], ["O", 0.4286, 0.0158, 0.7585], ["O", 0.9835, 0.1168, 0.1439], ["O", 0.4771, 0.5022, 0.5932], ["Si", 0.4171, 0.658, 0.3614], ["Si", 0.4888, 0.2685, 0.7756], ["O", 0.6759, 0.5924, 0.1821], ["O", 0.1636, 0.6984, 0.7379], ["Si", 0.9998, 0.5138, 0.2511], ["B", 0.0977, 0.0006, 0.7317], ["N", 0.3111, 0.6457, 0.6099], ["O", 0.3745, 0.2377, 0.8342], ["O", 0.3625, 0.696, 0.2439], ["B", 0.5362, 0.0824, 0.1054], ["B", 0.9921, 0.9191, 0.8748], ["O", 0.0741, 0.5391, 0.1432], ["O", 0.4822, 0.1904, 0.4732], ["B", 0.867, 0.498, 0.9237], ["O", 0.1748, 0.2369, 0.6283], ["O", 0.5716, 0.8495, 0.7157], ["O", 0.8847, 0.9311, 0.8491], ["O", 0.4153, 0.7616, 0.0633], ["B", 0.1461, 0.919, 0.372], ["O", 0.8591, 0.6462, 0.506], ["O", 0.6004, 0.56, 0.8701], ["O", 0.2705, 0.4291, 0.5922], ["N", 0.4696, 0.2528, 0.6403], ["O", 0.596, 0.1787, 0.0878], ["Si", 0.3256, 0.5729, 0.9083], ["B", 0.0145, 0.7278, 0.8933], ["Si", 0.353, 0.5255, 0.5499], ["O", 0.721, 0.7019, 0.7534], ["O", 0.8265, 0.547, 0.0175], ["Si", 0.7859, 0.5267, 0.1425], ["B", 0.4021, 0.7838, 0.9532], ["B", 0.8771, 0.1429, 0.1637], ["O", 0.1527, 0.109, 0.0603], ["B", 0.4076, 0.9963, 0.8701], ["B", 0.8406, 0.9773, 0.7559], ["Si", 0.447, 0.882, 0.7411], ["O", 0.2365, 0.5627, 0.0056], ["O", 0.0215, 0.8301, 0.937], ["O", 0.0139, 0.1971, 0.3604], ["O", 0.7686, 0.2406, 0.7796], ["O", 0.3273, 0.011, 0.3257], ["O", 0.662, 0.5618, 0.4846], ["O", 0.3094, 0.2406, 0.0142], ["O", 0.7724, 0.394, 0.1446], ["B", 0.4129, 0.7716, 0.1746], ["B", 0.9525, 0.2711, 0.2986], ["O", 0.4426, 0.0746, 0.1616], ["O", 0.9789, 0.7158, 0.7855], ["N", 0.7034, 0.3332, 0.3189], ["B", 0.2417, 0.0858, 0.3245], ["B", 0.3638, 0.7445, 0.5696], ["O", 0.8812, 0.567, 0.2275], ["B", 0.5203, 0.4805, 0.8705], ["B", 0.3556, 0.1838, 0.9306], ["N", 0.6111, 0.3505, 0.5132], ["O", 0.3745, 0.832, 0.6413], ["O", 0.2781, 0.5501, 0.7849], ["O", 0.7724, 0.9138, 0.6933], ["O", 0.4587, 0.8631, 0.2252], ["O", 0.0751, 0.9887, 0.8405], ["Si", 0.6058, 0.4811, 0.572], ["O", 0.1872, 0.0566, 0.6971], ["Si", 0.0134, 0.9245, 0.5304], ["O", 0.1005, 0.3954, 0.7487], ["B", 0.9366, 0.7181, 0.541], ["B", 0.0557, 0.6981, 0.7059], ["N", 0.8598, 0.2356, 0.2323], ["Si", 0.6912, 0.8086, 0.6794], ["Si", 0.1815, 0.2393, 0.0479], ["O", 0.9516, 0.4237, 0.9196], ["O", 0.3795, 0.0744, 0.944], ["B", 0.0673, 0.0547, 0.1073], ["O", 0.7206, 0.6995, 0.3413], ["O", 0.5322, 0.3897, 0.8069], ["B", 0.2276, 0.1392, 0.6345], ["B", 0.5317, 0.2689, 0.5414], ["O", 0.9236, 0.8274, 0.5161], ["B", 0.0385, 0.0929, 0.3915], ["Si", 0.0883, 0.4204, 0.3988], ["B", 0.6923, 0.1835, 0.8387], ["O", 0.6771, 0.4974, 0.6802], ["O", 0.4274, 0.4921, 0.9327], ["N", 0.1369, 0.0389, 0.3524], ["O", 0.0314, 0.9437, 0.6602], ["B", 0.6598, 0.3404, 0.4114], ["O", 0.7337, 0.1138, 0.9181], ["O", 0.7971, 0.0803, 0.1166], ["B", 0.7731, 0.32, 0.2296], ["O", 0.4085, 0.7474, 0.4643], ["O", 0.9741, 0.0357, 0.4661], ["O", 0.1589, 0.844, 0.2914], ["O", 0.5402, 0.6328, 0.3179], ["O", 0.3694, 0.6967, 0.89], ["Si", 0.1561, 0.3679, 0.6288], ["O", 0.8655, 0.083, 0.7269], ["O", 0.5832, 0.1879, 0.8244], ["O", 0.0259, 0.6822, 0.5996], ["B", 0.6452, 0.6418, 0.2794], ["O", 0.0669, 0.9438, 0.1223], ["O", 0.1583, 0.7417, 0.1051], ["B", 0.2519, 0.6335, 0.7125], ["O", 0.1119, 0.2937, 0.9479], ["O", 0.9647, 0.2376, 0.7965], ["O", 0.8187, 0.526, 0.8274], ["O", 0.3624, 0.5474, 0.4167], ["Si", 0.1282, 0.6219, 0.0556], ["O", 0.2614, 0.1899, 0.2928], ["O", 0.1698, 0.3049, 0.1645], ["O", 0.1274, 0.8819, 0.4762], ["O", 0.3198, 0.12, 0.5722]]}, "structure_after_r2scan": {"lattice_angstrom": [[13.138, -0.516, 0.385], [-0.516, 12.169, 0.143], [0.385, 0.143, 11.68]], "sites_fractional": [["Si", 0.6864, 0.0917, 0.0968], ["O", 0.0879, 0.5615, 0.3293], ["Si", 0.7389, 0.67, 0.4685], ["Si", 0.154, 0.874, 0.1503], ["O", 0.0948, 0.4118, 0.5046], ["O", 0.6992, 0.7657, 0.55], ["B", 0.2082, 0.3013, 0.2338], ["O", 0.2059, 0.3842, 0.3115], ["N", 0.002, 0.3868, 0.2902], ["O", 0.2574, 0.9529, 0.1191], ["Si", 0.0181, 0.3525, 0.8273], ["Si", 0.353, 0.9833, 0.1969], ["B", 0.4109, 0.2029, 0.6492], ["N", 0.406, 0.8716, 0.8481], ["O", 0.0975, 0.6538, 0.912], ["O", 0.592, 0.9946, 0.0895], ["Si", 0.681, 0.5771, 0.8045], ["B", 0.8639, 0.1868, 0.7811], ["O", 0.4373, 0.015, 0.7223], ["O", 0.9361, 0.043, 0.2031], ["O", 0.4777, 0.4792, 0.5718], ["Si", 0.451, 0.6433, 0.3333], ["Si", 0.516, 0.2587, 0.8517], ["O", 0.7072, 0.5731, 0.1776], ["O", 0.1707, 0.6519, 0.6615], ["Si", 0.0097, 0.519, 0.2306], ["B", 0.0728, 0.0106, 0.7428], ["N", 0.3453, 0.6388, 0.5907], ["O", 0.4098, 0.2214, 0.9224], ["O", 0.4069, 0.6845, 0.2136], ["B", 0.5305, 0.0812, 0.1155], ["B", 0.9671, 0.8999, 0.8828], ["O", 0.073, 0.5453, 0.1084], ["O", 0.4615, 0.2022, 0.5395], ["B", 0.8578, 0.4987, 0.8998], ["O", 0.1618, 0.2372, 0.6049], ["O", 0.5796, 0.8548, 0.7035], ["O", 0.8682, 0.9106, 0.861], ["O", 0.4063, 0.8144, 0.0513], ["B", 0.1382, 0.9314, 0.3693], ["O", 0.8545, 0.6467, 0.4976], ["O", 0.5918, 0.5646, 0.9082], ["O", 0.2776, 0.4268, 0.5812], ["N", 0.4932, 0.2594, 0.7109], ["O", 0.5956, 0.1747, 0.1306], ["Si", 0.3442, 0.5812, 0.9042], ["B", 0.0419, 0.7312, 0.8674], ["Si", 0.3696, 0.5157, 0.5312], ["O", 0.7036, 0.7059, 0.7668], ["O", 0.8452, 0.5329, 0.0097], ["Si", 0.8102, 0.5146, 0.1436], ["B", 0.4113, 0.7917, 0.9378], ["B", 0.8609, 0.1153, 0.2146], ["O", 0.0607, 0.1352, 0.0742], ["B", 0.3873, 0.9856, 0.8308], ["B", 0.8322, 0.9687, 0.7713], ["Si", 0.463, 0.8836, 0.7098], ["O", 0.2569, 0.5873, 0.0078], ["O", 0.9933, 0.804, 0.9333], ["O", 0.0332, 0.2057, 0.3475], ["O", 0.7752, 0.2364, 0.8087], ["O", 0.3128, 0.0393, 0.313], ["O", 0.6685, 0.5546, 0.4901], ["O", 0.2311, 0.1932, 0.9491], ["O", 0.7991, 0.3825, 0.1653], ["B", 0.408, 0.7875, 0.1652], ["B", 0.9697, 0.2718, 0.2923], ["O", 0.4284, 0.0735, 0.1239], ["O", 0.0306, 0.7375, 0.7515], ["N", 0.7287, 0.3091, 0.3503], ["B", 0.2324, 0.1049, 0.3057], ["B", 0.4013, 0.7358, 0.5412], ["O", 0.8999, 0.5672, 0.2213], ["B", 0.5205, 0.4748, 0.9108], ["B", 0.3227, 0.1541, 0.9212], ["N", 0.6195, 0.3389, 0.5434], ["O", 0.4076, 0.8312, 0.6026], ["O", 0.2851, 0.5775, 0.7865], ["O", 0.7716, 0.9127, 0.6978], ["O", 0.4055, 0.8746, 0.2372], ["O", 0.0452, 0.9806, 0.8539], ["Si", 0.5992, 0.4739, 0.5788], ["O", 0.1622, 0.0717, 0.7164], ["Si", 0.0052, 0.9335, 0.5316], ["O", 0.1048, 0.4002, 0.7283], ["B", 0.9342, 0.7143, 0.5316], ["B", 0.0749, 0.6845, 0.6611], ["N", 0.8766, 0.2262, 0.2476], ["Si", 0.6903, 0.8088, 0.6802], ["Si", 0.1362, 0.2373, 0.0216], ["O", 0.9403, 0.4438, 0.8627], ["O", 0.3261, 0.0459, 0.8945], ["B", 0.0216, 0.0411, 0.1309], ["O", 0.7284, 0.6948, 0.3335], ["O", 0.5592, 0.3749, 0.9009], ["B", 0.2114, 0.1631, 0.6652], ["B", 0.5366, 0.2655, 0.5944], ["O", 0.9255, 0.8261, 0.5252], ["B", 0.0432, 0.0992, 0.38], ["Si", 0.104, 0.4332, 0.3682], ["B", 0.7062, 0.1817, 0.8865], ["O", 0.6307, 0.506, 0.7039], ["O", 0.4162, 0.4802, 0.9178], ["N", 0.1344, 0.0497, 0.3402], ["O", 0.0112, 0.9678, 0.6624], ["B", 0.6749, 0.321, 0.4416], ["O", 0.7473, 0.1275, 0.9755], ["O", 0.7649, 0.0715, 0.1907], ["B", 0.7969, 0.3068, 0.2547], ["O", 0.4527, 0.7343, 0.4347], ["O", 0.9742, 0.0383, 0.4553], ["O", 0.1495, 0.8535, 0.2896], ["O", 0.5642, 0.6133, 0.2935], ["O", 0.4239, 0.6878, 0.9022], ["Si", 0.1611, 0.3706, 0.6063], ["O", 0.855, 0.0786, 0.7548], ["O", 0.6037, 0.1765, 0.8788], ["O", 0.0183, 0.6682, 0.5684], ["B", 0.6666, 0.6277, 0.2681], ["O", 0.0596, 0.9407, 0.1146], ["O", 0.1586, 0.7545, 0.0948], ["B", 0.2659, 0.6266, 0.6849], ["O", 0.0747, 0.3123, 0.938], ["O", 0.957, 0.2446, 0.7753], ["O", 0.7889, 0.5266, 0.8237], ["O", 0.3835, 0.5356, 0.392], ["Si", 0.1467, 0.6357, 0.0343], ["O", 0.2526, 0.2088, 0.2647], ["O", 0.1733, 0.3129, 0.1268], ["O", 0.1154, 0.8984, 0.4812], ["O", 0.3125, 0.1824, 0.683]]}, "run_times": ["r²SCAN and HSE06 on the channel's crystal in our DFT code (8 atoms): 8 s on 16 vCPUs (Intel Xeon).", "melt, quench and vibrations of the glass with PET-MAD, 6 runs (131 atoms): 1,328 to 3,482 s each on 4 vCPUs (AMD EPYC, Intel Xeon).", "r²SCAN relaxation of the glass in our DFT code, 6 runs (131 atoms): 194 to 590 s each on 16 vCPUs (Intel Xeon).", "levels of the glass in our DFT code, once with HSE06 and twice with dielectric-dependent PBE0, 6 runs (131 atoms): 362 to 572 s each on 16 vCPUs (Intel Xeon).", "melt and quench of the insulator on the channel with PET-MAD, 10 runs (297 atoms): 783 to 3,584 s each on 16 vCPUs (AMD EPYC, Intel Xeon).", "r²SCAN relaxation of the stack in our DFT code, 10 runs (393 atoms): 177 to 588 s each on 16 vCPUs (Intel Xeon)."]}